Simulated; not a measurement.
{"film": "amorphous InGaZnO₄ (cooled at 3 K/ps)", "defect": "an oxygen vacancy", "method": "Plane-wave PAW DFT in VASP 6.6.1, with the potentials In_d, Ga_d_GW, Zn, O and H, at 450 eV, in a periodic amorphous cell of about 72 metal atoms, made self-consistent at the one k-point (¼, ¼, ¼). Each run begins with a rough one in PBEsol, which in a charged cell gives a BRMIX warning, as it starts from neutral atoms. Every run is a single point at a structure that r²SCAN relaxed in our DFT code, in a cell that a learned potential had quenched. A defect's structure is a minimum from a search about one site. It needn't be the lowest there, nor its charge the stable one. The cell has one defect for about 100 O, and a uniform background cancels any charge. Its O are matched to the perfect film's by the least movement, which also names any vacant site, and a distance from the defect is from the nearest of that site and its H. The O K edge is the absorption of X-rays by one O's 1s electron, in the dipole approximation, as the mean of three polarisations. The cell is made self-consistent, without spin, with a whole 1s electron or half of one taken from that O and from the cell, in the meta-GGA r²SCAN or LAK. With that density held, the empty levels are found at four special k-points. A line's energy is its level, plus the cost in total energy of the whole hole in the same functional, plus one constant for each method, which puts crystalline ZnO's highest peak at 537.6 eV, the median of seven published spectra, which span 1.1 eV. Lines are Gaussians, 1 eV wide at half height, and there are no vibrations or excitations of a second electron. Everything is for 528 to 548 eV. The edge is where the cross-section first reaches 0.25 Mb, the mean energy is weighted by it, and a peak is a maximum that stands out by 3% of the highest. An initial-state shift is the depth of r²SCAN's 1s level with no hole, less the mean in the perfect cell. For that, the levels of the half of the atoms that lie furthest from the defect are aligned with the perfect cell's. The O is the hydroxyl's, or at a vacancy the one within 4 Å whose level the vacancy changes most, up or down. It's compared with the O at the same site of the perfect film. A film's spectrum would be the mean over all its O. In, Ga and Zn count as bonded to O within 2.65, 2.35 and 2.5 Å, and to H within 2.45, 2.2 and 2.25, and H to O within 1.3.", "film's_making": "The film is modelled by 8 cubic, periodic and stoichiometric cells of 168 atoms, with no surface and no hydrogen of their own. A learned potential cooled each from a melt, at 3 K/ps from 1,900 to 700 K, at no pressure. r²SCAN relaxed the cells to zero pressure, though a cube keeps a shear stress of about 1 GPa, and aged them: it put a vacancy (neutral, and +2) or a proton at each O, or a hydride beside each metal atom, relaxed, undid that and relaxed again, and kept any form that was over 0.04 eV lower with no O–O or metal–metal bond. A wider search can still find lower ones. A sputtered or ALD film isn't made so, and its structure may differ.", "known_errors": "At three sites in r²SCAN with a whole hole, a 3×3×3 mesh in place of the four k-points changed the cross-section by 1% on average, and moved the edge and peaks by at most 0.1 eV, though a faint peak can come or go. No larger cell was tried, and no second code has repeated a spectrum.", "lab_check": "Six measured peaks of crystalline β-Ga₂O₃, In₂O₃ and Mg(OH)₂ were compared with our nearest ones. On the scale that we had fixed beforehand, from the highest peaks of ZnO and MgO, r²SCAN's with a whole hole were 1.0 eV off on average, or 30% of the peaks' spacing, which misses our bar of 15%. That matched different peaks of MgO, so after seeing the spectra we set the scale here on ZnO alone. On it the miss is 0.5 eV (15%) with a whole hole in either functional, which is no fresh test. Half a hole does as well on the oxides, but gives no separate first peak in the hydroxide. The heights weren't checked, and we found no measured spectrum of a film like these or of a defect.", "series": "O K edges: oxygen vacancies in amorphous InGaZnO₄ (cooled at 3 K/ps)", "cell": {"name": "cell 8, site 156", "atoms_with_no_defect": "In24 Ga24 Zn24 O96", "side_Å": 12.8, "film's_density_g/cm³": 5.88}, "charge": "0", "metals_about_the_vacant_site_in_the_perfect_film": "In3Zn", "atoms_within_4_Å_of_the_defect_or_described_below,_by_their_numbers_in_this_cell,_xyz_in_Å": "the vacant site: 0.00 0.00 0.00; Zn 69: 0.70 1.40 0.77; In 18: 0.84 -1.57 -0.03; In 21: -1.93 -0.70 1.65; O 85: -2.81 0.13 -0.23; O 143: -1.35 -2.47 0.42; O 131: -0.92 2.43 1.20; O 101: 1.32 -1.07 -2.32; O 118: -0.74 2.24 -1.76; O 83: -0.55 0.33 2.97; In 2: 0.25 0.74 -2.99; O 126: 2.15 0.80 2.11; O 114: 1.39 -1.96 2.12; In 9: -2.34 2.27 -0.39; Ga 35: 1.14 -0.42 3.11; O 84: 2.09 1.45 -2.19; Ga 36: 2.99 -0.19 -1.71; Ga 32: -2.89 -0.45 -2.00; O 112: -1.56 -0.23 -3.23; O 134: 3.20 -1.59 -0.42; O 103: 1.37 3.34 0.29; O 160: 1.05 -3.62 -0.81; Ga 43: 2.03 3.11 -1.40", "about_this_form": ["In r²SCAN this form's highest filled level lies 0.3 to 0.7 eV under the conduction edge. "], "O": "atom 114", "is": "the most changed O within 4 Å", "neighbours_(and_how_many_O_each_metal_has)": "Ga at 1.85 Å (4 O), In at 2.06 Å (5 O), In at 2.26 Å (5 O)", "from_the_defect_Å": 3.21, "in_the_perfect_film": "Ga at 1.86 Å (4 O), In at 2.08 Å (5 O), In at 2.17 Å (6 O)", "moved_from_there_Å": 0.07, "initial-state_shift_in_r²SCAN_eV": -0.06, "of_which_the_change_from_the_perfect_film_eV": -0.26, "absorption_in_the_perfect_film": {"cross-section_in_Mb_at_every_0.5_eV_from_528_eV": {"r²SCAN, whole hole": "0.00 0.00 0.00 0.00 0.00 0.01 0.04 0.12 0.29 0.59 0.85 0.95 0.95 0.82 0.69 0.66 0.75 0.89 1.04 1.05 0.91 0.76 0.61 0.50 0.41 0.34 0.30 0.30 0.31 0.28 0.27 0.30 0.32 0.32 0.32 0.33 0.37 0.40 0.38 0.38 0.41", "r²SCAN, half a hole": "0.00 0.00 0.00 0.00 0.00 0.02 0.06 0.15 0.32 0.53 0.74 0.92 0.95 0.83 0.71 0.74 0.82 0.94 1.16 1.31 1.26 1.07 0.88 0.72 0.57 0.46 0.43 0.42 0.37 0.34 0.36 0.37 0.37 0.35 0.34 0.38 0.43 0.42 0.42 0.44 0.47", "LAK, whole hole": "0.00 0.00 0.00 0.00 0.00 0.01 0.05 0.13 0.29 0.58 0.82 0.93 0.92 0.81 0.70 0.67 0.74 0.87 1.02 1.01 0.88 0.74 0.59 0.47 0.40 0.33 0.28 0.29 0.30 0.28 0.27 0.30 0.31 0.32 0.32 0.32 0.36 0.39 0.37 0.37 0.41"}, "peaks_in_eV_(and_Mb)": {"r²SCAN, whole hole": "533.7 (0.97), 537.2 (1.08)", "r²SCAN, half a hole": "533.8 (0.96), 537.6 (1.32)", "LAK, whole hole": "533.7 (0.95), 537.2 (1.04)"}, "edge_eV": {"r²SCAN, whole hole": 531.92, "r²SCAN, half a hole": 531.82, "LAK, whole hole": 531.9}, "mean_energy_eV": {"r²SCAN, whole hole": 538.32, "r²SCAN, half a hole": 538.57, "LAK, whole hole": 538.29}}, "absorption_with_the_defect": {"cross-section_in_Mb_at_every_0.5_eV_from_528_eV": {"r²SCAN, whole hole": "0.00 0.00 0.00 0.00 0.01 0.05 0.18 0.34 0.46 0.52 0.66 0.78 0.75 0.73 0.77 0.77 0.84 1.01 1.07 0.97 0.84 0.62 0.45 0.41 0.39 0.37 0.37 0.39 0.34 0.29 0.28 0.30 0.31 0.32 0.33 0.35 0.37 0.37 0.37 0.40 0.41", "r²SCAN, half a hole": "0.00 0.00 0.00 0.01 0.04 0.10 0.20 0.35 0.45 0.58 0.69 0.72 0.76 0.78 0.80 0.83 0.88 1.05 1.28 1.37 1.12 0.80 0.66 0.58 0.52 0.50 0.51 0.48 0.39 0.36 0.36 0.37 0.36 0.36 0.37 0.40 0.40 0.41 0.44 0.44 0.44", "LAK, whole hole": "0.00 0.00 0.00 0.00 0.01 0.07 0.21 0.36 0.44 0.50 0.65 0.76 0.74 0.73 0.76 0.74 0.82 1.00 1.04 0.93 0.80 0.59 0.43 0.38 0.37 0.35 0.36 0.38 0.34 0.28 0.28 0.29 0.31 0.32 0.33 0.34 0.36 0.36 0.36 0.39 0.40"}, "peaks_in_eV_(and_Mb)": {"r²SCAN, whole hole": "533.6 (0.78), 536.9 (1.07)", "r²SCAN, half a hole": "537.4 (1.38)", "LAK, whole hole": "533.6 (0.76), 536.8 (1.05)"}, "edge_eV": {"r²SCAN, whole hole": 531.22, "r²SCAN, half a hole": 531.18, "LAK, whole hole": 531.13}, "mean_energy_eV": {"r²SCAN, whole hole": 538.26, "r²SCAN, half a hole": 538.42, "LAK, whole hole": 538.23}}, "change_from_the_perfect_film_eV": {"edge": {"r²SCAN, whole hole": -0.7, "r²SCAN, half a hole": -0.63, "LAK, whole hole": -0.76}, "mean energy": {"r²SCAN, whole hole": -0.06, "r²SCAN, half a hole": -0.14, "LAK, whole hole": -0.06}}, "run_times": ["r²SCAN ground state, with core levels and field gradients, in VASP, 2 runs (167 to 168 atoms): 799 to 886 s each on 16 vCPUs (AMD EPYC).", "r²SCAN single point with a core hole, and its absorption at that density, in VASP, 2 runs (167 to 168 atoms): 2,012 to 2,549 s each on 16 vCPUs (AMD EPYC, Intel Xeon).", "r²SCAN single point with half a core hole, and its absorption at that density, in VASP, 2 runs (167 to 168 atoms): 2,353 to 2,804 s each on 16 vCPUs (AMD EPYC, Intel Xeon).", "LAK single point with a core hole, and its absorption at that density, in VASP, 2 runs (167 to 168 atoms): 2,221 to 3,296 s each on 16 vCPUs (AMD EPYC, Intel Xeon).", "LAK ground state, with core levels and field gradients, in VASP, 2 runs (167 to 168 atoms): 718 to 767 s each on 16 vCPUs (AMD EPYC, Intel Xeon)."]}